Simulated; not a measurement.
{"formula": "Rb2NaCrBr6", "space_group": "Fm-3m", "property": "band gap", "method": {"name": "HSE06, without phonons or spin–orbit coupling", "program": "dft", "known_error": "In our tests on 44 magnetic insulators of 3d metals, HSE06 missed the measured gap, mostly an edge of absorption, by 0.7 eV on average, and was usually too wide."}, "notes": ["Whether the gap is direct is judged in the zone of the magnetic cell, which is twice as large as the crystal's primitive cell and folds its bands.", "Excitations within a partly filled d shell can absorb light far below this gap.", "The remaining notes are on the crystal's structure and ground state.", "r²SCAN+U+rVV10 can choose the wrong magnetic order, or give one to a crystal that really has none."], "structure": {"cell": {"a": 10.657}, "sites": [["Rb", "8c", 0.25, 0.25, 0.25], ["Na", "4a", 0, 0, 0], ["Cr", "4b", 0.5, 0.5, 0.5], ["Br", "24e", 0.2645, 0, 0]], "relaxed_in": "r²SCAN+U+rVV10 (U = 1 eV on Cr)", "starting_structure": "a calculated one from the Alexandria database"}, "values": {"band_gap_eV": 2.73, "gap_type": "indirect", "least_direct_gap_eV": 2.76, "sizes_of_the_largest_moments_within_atomic_spheres_μB": {"Cr": 2.9}}, "ground_state": {"method": "r²SCAN+U+rVV10", "program": "dft", "energy_above_hull_meV_per_atom": 18, "band_gap_eV": 1.87, "magnetic_order": "antiferromagnetic"}, "run_times": {"this_property": ["HSE06 single point with band energies (20 atoms, 18 k-points, bands at 5 k-points, spin-polarised): 40 s on 16 vCPUs (Intel Xeon)."]}}